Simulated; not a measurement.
{"formula": "NbFeCoIn", "space_group": "F-43m", "property": "optical response and colour of a metal", "method": {"name": "r²SCAN", "program": "dft", "known_error": "In our tests on 21 metals, its reflectance near 633 nm missed the measured one by 4 percentage points in the median, but by 19 to 28 in copper, TiN and AuAl₂, and in an earlier test by 38 in VN."}, "notes": ["The spectrum is that of independent particles, without local fields or spin–orbit coupling. The free electrons' damping isn't calculated, but taken as 0.1 eV. The transitions between bands are smeared by 0.1 eV, and their lifetimes, which would smooth peaks and dips, are left out.", "A reflectance is a flat surface's at normal incidence, and the colour is that of its mirror reflection in daylight. They and ε are means over polarisations. The film is free-standing and has that mean ε, and the sunlight is AM1.5G. The sphere is far smaller than the wavelength, and a value for a range is a mean over photon energy. The dip is the lowest clear local minimum from 390 to 750 nm, and its place is only rough.", "These are the figures of the magnetic order that is given, and can change much with that order. The plasma energy and colour can be far off if the moments are false. Its magnetic order, with its orbitals, has less symmetry than the structure, and so adds to any difference between polarisations. Domains, or warmth, would average that part out.", "The lowest plasmon is taken as the first energy at which ε₁ rises through zero with an ε₂ under 2, or under 5 if that zero is sharp. The strongest peak of energy loss can lie far higher. Over 8 eV ε₁ often grazes zero, so the plasmon can be many eV wide, and another zero could have counted. Its energy hasn't been tested against measurement.", "The remaining notes are on the crystal's structure and ground state.", "r²SCAN puts the magnetic metals Cr, Fe and Co too low in energy beside many of their compounds, so one that has been made can seem unstable, most of all where that element is among its competing phases.", "r²SCAN can give a metal moments that are too large, or that the real one lacks, and can choose the wrong order."], "caution": "The crystal's structure or ground state is in some doubt; see the notes after the results.", "structure": {"cell": {"a": 6.192}, "sites": [["Nb", "4a", 0, 0, 0], ["Fe", "4c", 0.25, 0.25, 0.25], ["Co", "4d", 0.75, 0.75, 0.75], ["In", "4b", 0.5, 0.5, 0.5]], "relaxed_in": "r²SCAN", "starting_structure": "a calculated one from the Open Quantum Materials Database"}, "values": {"unscreened_plasma_energy_of_free_electrons_eV": 3.38, "polarisation_of_plasmon_and_onset": "in the direction in which the crystal conducts best", "lowest_plasmon_eV": 14.71, "interband_onset_eV": null, "reflectance_percent": {"450 nm": 54, "550 nm": 50, "633 nm": 52, "650 nm": 52}, "permittivity_at_633_nm": {"ε1": 6.8, "ε2": 22}, "dip_in_reflectance": {"wavelength_nm": 560, "reflectance_percent": 50}, "interband_ε2": {"0.5 eV": 49, "0.75 eV": 22, "1 eV": 23, "1.25 eV": 22, "1.5 eV": 24, "2 eV": 22, "3 eV": 23, "5 eV": 8.3}, "colour_CIELAB": {"L*": 77, "a*": 1, "b*": -3, "C*": 4}, "sunlight_absorbed_by_an_opaque_piece_percent": 45, "daylight_through_a_10_nm_film_percent": 20, "width_of_hyperbolic_range_eV": null, "absorption_of_a_small_sphere_in_water_um2_per_um3": {"400 to 700 nm": 9.8, "700 to 1350 nm": 4.2}, "mean_interband_ε2_from_800_to_2500_nm": 25}, "ground_state": {"method": "r²SCAN", "program": "dft", "energy_above_hull_meV_per_atom": 128, "magnetic_order": "antiferromagnetic"}, "notes_on_the_results": {"notes": ["The free electrons' plasma energy is 3.38 eV (4.0 along a, 4.0 along b and 1.3 along c). The plasmon is given for light polarised in the direction in which the crystal conducts best. That polarisation's ε₁ first rises through zero at 0.94 eV, but with an ε₂ of 25 that is too damped to count as a plasmon. The lowest zero that is sharp, or has little loss, is the plasmon at 14.71 eV.", "Up to 8 eV, the mean ε₂ of the transitions between bands has local peaks of 29 at 1.7 eV and 7.9 at 6.3 eV. For light polarised in the direction in which the crystal conducts best, the ε₂ of the transitions between bands is already over 1 at 0.3 eV, the lowest energy that is looked at, so no onset is given. A clear window, in which it stays under 1 just above the plasmon, is looked for only where the plasmon lies under 5 eV.", "At 633 nm, depending on the polarisation, the reflectance runs from 50 to 54%, a contrast of 4 points.", "The absorption of a small sphere of it in water has no strong, clear peak between 0.5 and 5 eV, but rises to 63 μm² per μm³ by 5 eV. The sphere's plasmon needs ε₁ near −3.5 and a small ε₂.", "From 0.3 eV, the lowest energy that is looked at, to 0.94 eV, ε₁ is negative for one polarisation and positive for another, and that is the widest of several such stretches. But to count as hyperbolic it has to be larger in size than ε₂ in both, and no such range is 0.05 eV wide. Within that stretch it comes nearest at 0.64 eV, where ε is −33 + 40i along a and 23 + 21i along c.", "The order of its spins splits polarisations that the structure makes alike, so its contrast between polarisations and any hyperbolic range may owe something to that order, and aren't given as values.", "The remaining notes are on the crystal's structure and ground state.", "In its magnetic order, a distortion strains the crystal by up to 2.0%, which is averaged out in the structure that is given."]}, "run_times": {"this_property": ["r²SCAN single point with independent-particle optics (8 atoms, 720 k-points, 180-point k-mesh for the optics, 127 bands, k·p interpolation between the k-points, spin-polarised): 5.9 min on 4 vCPUs (Intel Xeon)."]}}